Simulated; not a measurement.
{"material": "amorphous Zr₀.₈Mg₀.₂O₁.₈ on 4H-SiC", "family": "amorphous insulators on GaN and silicon carbide", "design": {"channel": "4H-SiC", "host": "Zr", "guest": "Mg", "share": 0.2, "nitrogen": 0}, "what": "band alignment of amorphous Zr₀.₈Mg₀.₂O₁.₈ on 4H-SiC(0001)", "method": "The line-up is the mean of 10 stacks in r²SCAN, and the insulator's edges are the median of 6 vibrating cells in dielectric-dependent PBE0. All were quenched with the learned potential PET-MAD. The channel's edges are HSE06's, with spin–orbit coupling. The code is our DFT code, but for the channel's lattice and spin–orbit shift and the permittivity, which are VASP's. The interfaces are abrupt, with no interlayer. A stack has a gap if r²SCAN gives it over 0.3 eV at its one k-point. The others are averaged in, and the barriers are unsound if they are the majority. The optical permittivity is from r²SCAN in VASP.", "check_against_measurements": {"summary": "Barriers for holes were compared with 18 photoemission values from three groups, mostly of simple oxides on GaN. A change of insulator within one group's values was 0.63 eV off, against 1.03 eV for predicting no change, but among the metal oxides alone it was hardly better than predicting no change. Barriers for electrons failed the same check (1.6 eV off, no better than no change), and oxynitrides, the interface's own dipole and the other properties are unchecked.", "properties": {"barrier for holes": {"bar": "missed, with an error in a change of 0.63 eV, where 0.5 was allowed and predicting no change gives 1.03", "least_change_taken_as_resolved": "0.65 eV"}}, "failed": {"barrier for electrons": "an error in a change of 1.63 eV, against a bar of 0.50 and 1.60 for predicting no change"}}, "known_limit": "Against 12 measured cases on GaN and SiC, ten of this method's conduction edges were within about 0.8 eV, as often high as low. MgO's was about 3 eV too low, and that of an oxide of Al and Ti 1.5 eV too high. So a change in the barrier for electrons between insulators was no better than predicting none.", "caveats": ["By our own rule, a cell is partly crystallised if its cations' strongest Bragg peak is over half a perfect crystal's. Glassy ones have 0.15 to 0.4 of it, and some lie between.", "The hybrid's gaps of these glasses can miss those of real films by about 2 eV either way. Silica's is 9.9 eV against a measured 8.9 (Afanas'ev and Stesmans, 2000), and MgO's barriers on GaN are 2.3 eV for holes and 0.1 for electrons, against a measured 1.2 and 2.8 (Supardan and colleagues, 2019)."], "percent_of_stacks_with_a_gap": 100.0, "channel_gap_ev": 3.137, "values": {"electron_barrier_ev": 0.545, "hole_barrier_ev": 2.194, "insulator_gap_ev": 5.876, "density_g_cm3": 4.892, "optical_permittivity": 4.173}, "standard_errors_of_sampling": {"electron_barrier_ev": 0.095, "hole_barrier_ev": 0.085, "insulator_gap_ev": 0.097, "density_g_cm3": 0.046, "optical_permittivity": 0.053}, "partly_crystallised_but_counted_with_the_rest": {"stacks": "2 of 10", "cells_of_the_glass": "0 of 6"}, "definitions": "The barrier for holes is the channel's valence edge less the insulator's, and that for electrons is the insulator's conduction edge less the channel's. By our own rule, the glass's valence edge passes over one filled level for every 20 anions, which in oxides usually puts it 0.2 to 0.7 eV under the highest, and with nitrogen can put it further. Its conduction edge passes over up to as many empty levels that are spread over fewer than ten atoms.", "run_times": ["r²SCAN and HSE06 on the channel's crystal in our DFT code (8 atoms): 8 s on 16 vCPUs (Intel Xeon).", "melt, quench and vibrations of the glass with PET-MAD, 6 runs (98 atoms): 1,348 to 2,539 s each on 4 vCPUs (AMD EPYC).", "r²SCAN relaxation of the glass in our DFT code, 6 runs (98 atoms): 128 to 372 s each on 16 vCPUs (AMD EPYC, Intel Xeon).", "levels of the glass in our DFT code, once with HSE06 and twice with dielectric-dependent PBE0, 6 runs (98 atoms): 221 to 658 s each on 16 vCPUs (AMD EPYC, Intel Xeon).", "melt and quench of the insulator on the channel with PET-MAD, 10 runs (278 atoms): 1,064 to 1,774 s each on 16 vCPUs (AMD EPYC).", "r²SCAN relaxation of the stack in our DFT code, 10 runs (374 atoms): 166 to 396 s each on 16 vCPUs (AMD EPYC, Intel Xeon)."]}